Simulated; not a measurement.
{"formula": "Sc(NO3)2(OH)·3H2O", "space_group": "P-1", "property": "orbital make-up of the electronic states", "method": {"name": "r²SCAN+rVV10, with Löwdin's projections of the states", "program": "our DFT code", "known_error": "In our tests on 61 crystals, our DFT code and VASP agreed within 0.05 eV on a centre and 1 point on a share nine times in ten, but another choice of orbitals often changes a share by 10 to 60% of itself, and typically moves a centre by 0.1 eV, or by 0.3 for an early metal's d and 0.7 for a metal's p."}, "notes": ["Our DFT code projects the states on free atoms' orbitals, made orthogonal by Löwdin's method, and our own script averages over energy, so counts and shares are approximate.", "A shell's centre is the mean energy of the middle 80% of its filled states, over all its element's atoms, and its marks are the means around their 10% and 90% points. Its count includes its share of the bonds, so a formally empty shell has one too.", "What a shell has below the lowest energy that is counted, as in the 2s bands of N, O and F, is left out, so its count can be short.", "Energies are from the valence-band top, and states are counted down to −12 eV. A shell may have gaps between its marks, so its centre is a mean and needn't be a level. Weight in a distant band can pull a mark far out, and the centre too.", "The shares of the highest filled and the lowest empty state are means over any states that are degenerate with them. Those within 0.3 eV can differ, since a flatter band nearby can outweigh that state.", "The rest of the states lies in shells that aren't named, such as most elements' outer s, or in no orbital, as between the atoms. Most metals' empty p shells aren't projected on, so their neighbours' counts and shares take in part of that weight.", "The d shell of Sc is wide enough to take in part of the neighbours' states, so its weight in the filled states can be too high.", "The remaining notes are on the crystal's structure and ground state.", "In a crystal of molecules, the gap in r²SCAN+rVV10 was typically 35 to 45% narrower than by G₀W₀ in our tests."], "structure": {"cell": {"a": 7.529, "b": 7.319, "c": 8.027, "alpha": 73.95, "beta": 90.89, "gamma": 64.27}, "sites": [["Sc", "2i", 0.1954, 0.3569, 0.1585], ["N", "2i", 0.1607, 0.0686, 0.754], ["N", "2i", 0.4905, 0.3986, 0.3194], ["H", "2i", 0.0066, 0.3118, 0.4555], ["H", "2i", 0.0536, 0.7716, 0.9663], ["H", "2i", 0.1007, 0.4428, 0.6582], ["H", "2i", 0.1671, 0.9703, 0.3135], ["H", "2i", 0.3626, 0.9438, 0.411], ["H", "2i", 0.3724, 0.2047, 0.8952], ["H", "2i", 0.45, 0.8026, 0.9891], ["O", "2i", 0.0138, 0.1235, 0.6424], ["O", "2i", 0.0048, 0.6661, 1.0013], ["O", "2i", 0.0136, 0.4196, 0.3543], ["O", "2i", 0.2028, 0.9185, 0.8924], ["O", "2i", 0.265, 0.0258, 0.3038], ["O", "2i", 0.2647, 0.1659, 0.7242], ["O", "2i", 0.3504, 0.5496, 0.2019], ["O", "2i", 0.3734, 0.5848, 0.6158], ["O", "2i", 0.4047, 0.2528, 0.9886], ["O", "2i", 0.4776, 0.2223, 0.3648]], "relaxed_in": "r²SCAN+rVV10", "starting_structure": "a measured one from the Crystallography Open Database"}, "values": {"filled_shells": {"Sc 3d": {"electrons_per_atom": 1.1, "centre_eV": -2.75, "lower_mark_eV": -6.1, "upper_mark_eV": -0.6}, "N 2p": {"electrons_per_atom": 1.8, "centre_eV": -7.44, "lower_mark_eV": -8.0, "upper_mark_eV": -6.6}, "H 1s": {"electrons_per_atom": 0.3, "centre_eV": -6.62, "lower_mark_eV": -8.8, "upper_mark_eV": -4.0}, "O 2p": {"electrons_per_atom": 4.7, "centre_eV": -3.0, "lower_mark_eV": -7.6, "upper_mark_eV": -0.5}}, "shares_within_0.3_eV_of_the_valence_band_top_percent": {"O 2p": 97, "Sc 3d": 2, "the rest": 1}, "shares_within_0.3_eV_of_the_conduction_band_bottom_percent": {"O 2p": 54, "N 2p": 37, "Sc 3d": 2, "H 1s": 2, "the rest": 5}, "shares_of_the_highest_filled_state_percent": {"O 2p": 99}, "shares_of_the_lowest_empty_state_percent": {"O 2p": 53, "N 2p": 36, "Sc 3d": 3, "H 1s": 2, "the rest": 6}}, "ground_state": {"method": "r²SCAN+rVV10", "program": "our DFT code", "energy_above_hull_meV_per_atom": 0, "magnetic_order": "none"}, "notes_on_the_results": {"notes": ["The remaining notes are on the crystal's structure and ground state.", "Its volume ends 6% smaller than in the measured structure from which it began. The calculation leaves out thermal and zero-point expansion."]}, "run_times": {"this_property": ["Our DFT code, r²SCAN+rVV10 single point with density of states (40 atoms, 4×4×4 k-mesh, 648-point k-mesh for the density of states): 1.9 min on 16 vCPUs (Intel Xeon)."]}}